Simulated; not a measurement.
{"formula": "La2O2(SO4)", "space_group": "C2/c", "property": "sound speeds, the Debye temperature, and rough estimates of the thermal conductivity", "method": {"name": "Christoffel's equation for sound, starting from the crystal as relaxed in BLYP", "program": "dft", "run_in": "BLYP", "by_quantity": ["Debye temperature, longitudinal speed of sound, transverse speed of sound: BLYP, from the elastic constants"], "in_general": "The elastic constants, from strained cells in the ground state's own method, give the speeds and the Debye temperature. Cahill's model gives the conductivity of a glass, and Slack's formula a rough one for the crystal, with no scattering calculated and the anharmonicity guessed from Poisson's ratio. In our test on 51 measured crystals, with r²SCAN's elastic constants, Slack's was typically off by a factor of 2.6, either way. The ground state's own program gives the stresses. Our own scripts fit the elastic constants to them, and apply the published formulas."}, "values": {"longitudinal_sound_speed_of_a_polycrystal_in_km/s": 5.19, "shear_sound_speed_of_a_polycrystal_in_km/s": 2.58, "Debye_mean_of_the_sound_speeds_in_km/s": 2.88, "highest_sound_speed_in_any_direction_in_km/s": 5.47, "lowest_sound_speed_in_any_direction_in_km/s": 2.16, "acoustic_impedance_of_a_polycrystal_in_MRayl": 26.7, "Debye_temperature_from_the_elastic_constants_in_K": 351, "least_lattice_thermal_conductivity_at_300_K_by_Cahill's_model_in_W/(m_K)": 0.87, "lattice_thermal_conductivity_at_300_K_by_Slack's_formula_in_W/(m_K)": 1.7}, "structure": {"cell": {"a": 14.652, "b": 4.375, "c": 8.565, "beta": 107.19}, "sites": [["La", "8f", 0.1681, 0.004, 0.0838], ["S", "4e", 0, 0.4401, 0.25], ["O", "8f", 0.0006, 0.2378, 0.3931], ["O", "8f", 0.0885, 0.3691, 0.7938], ["O", "8f", 0.2477, 0.4872, 0.6239]], "relaxed_in": "BLYP", "starting_structure": "a calculated one from the Materials Project"}, "notes_on_the_results": {"notes": ["Sound, from the elastic constants by the DFT code's BLYP: in a polycrystal 5.19 km/s lengthwise and 2.58 in shear, from a bulk modulus of 92.8 GPa, a shear modulus of 34.3 GPa and a density of 5.14 g/cm³. Its acoustic impedance is 26.7 MRayl.", "The three waves' speeds in km/s are 5.13, 2.51 and 2.22 along a; 5.20, 3.20 and 2.16 along b; 5.22, 3.19 and 2.57 along c. Over all directions they range from 2.16 to 5.47.", "Debye temperature: 351 K, from a mean speed of 2.88 km/s, which is over the single crystal's directions and weights the slowest waves most.", "Cahill's model gives 0.87 W/(m K) at 300 K for the conductivity that its lattice would have as a glass, which is roughly the least that it could have.", "Slack's formula gives 1.7 W/(m K) at 300 K, for 18 atoms in the primitive cell and a Grüneisen parameter of 2.02, which is only guessed from Poisson's ratio, 0.34. No scattering of phonons was calculated."]}, "run_times": {"this_calculation": ["BLYP relaxation in a fixed cell for the elastic constants, 9 runs (18 atoms, 80 k-points): from 7 s (4 steps) to 31 s (6 steps) on 16 vCPUs, summing to 2.1 min."]}}